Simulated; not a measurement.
{"formula": "Ba8MgGa2", "space_group": "Imm2", "property": "plasma frequency and Fermi velocity", "method": {"name": "r²SCAN", "program": "The DFT code and BoltzTraP2 26.3.1", "known_error": "In our tests on 28 metals, its plasma frequencies missed the measured ones by 13% in the median and were mostly too high, most of all in the magnets Fe and FeSn, at 1.7 and 2.6 times the measured."}, "notes": ["BoltzTraP2 interpolated the bands from 192 irreducible k-points. The sums over the Fermi surface are at 300 K, without spin–orbit coupling. The plasma frequency is Drude's, unscreened. All electrons are taken to have one mean free path λ, which isn't calculated. Correlations that make electrons heavier are left out.", "These are the figures of the magnetic order that is given, and can change much with that order."], "caution": "The crystal's structure or ground state is in some doubt; see the notes after the results.", "structure": {"cell": {"a": 6.054, "b": 20.01, "c": 8.305}, "sites": [["Ba", "2a", 0, 0, 0], ["Ba", "2b", 0, 0.5, 0.2227], ["Ba", "4d", 0, 0.1637, 0.6443], ["Ba", "4d", 0, 0.2101, 0.1007], ["Ba", "4d", 0, 0.3968, 0.7751], ["Mg", "2a", 0, 0, 0.4335], ["Ga", "4d", 0, 0.3411, 0.3888]], "relaxed_in": "r²SCAN", "starting_structure": "a calculated one from the Alexandria database"}, "values": {"plasma_frequency_eV": 1.22, "rms_fermi_velocity_1e5_m_per_s": 2.05, "resistivity_times_mean_free_path_1e-16_ohm_m2": 72.9, "lowest_plasma_frequency_eV": 1.08, "highest_plasma_frequency_eV": 1.34, "resistivity_times_mean_free_path_along_best_axis_1e-16_ohm_m2": 61.9, "resistivity_times_mean_free_path_along_worst_axis_1e-16_ohm_m2": 95.6, "spin_polarisation_of_current_percent": 52}, "ground_state": {"method": "r²SCAN", "program": "dft", "energy_above_hull_meV_per_atom": 38, "magnetic_order": "ferromagnetic"}, "notes_on_the_results": {"notes": ["The plasma frequency is 1.34 eV along a, 1.24 along c and 1.08 along b, with a root mean square of 1.22.", "The resistivity times λ is 61.9 × 10⁻¹⁶ Ω m² along a, 68.7 along c and 95.6 along b, with a harmonic mean of 72.9.", "The mean plasma frequency is 1.07 eV for the majority spin and 0.60 eV for the minority spin, which add in squares. In these sums the two spins have 0.49 and 0.13 states per eV and atom, with root-mean-square velocities of 2.00 and 2.21 × 10⁵ m/s. With one relaxation time, the current's spin polarisation is 52%, in favour of the majority spin.", "The remaining notes are on the crystal's structure and ground state.", "DFT often gives a metal weak moments that the real one lacks, so this one's may not be real."]}, "run_times": {"this_property": ["r²SCAN single point with band energies, 5 runs (11 atoms, 200 k-points, spin-polarised): from 67 s (bands at 93 k-points) to 2.5 min (bands at 320 k-points) on 16 vCPUs (AMD EPYC), summing to 8.1 min.", "BoltzTraP2, band interpolation and Boltzmann transport, 3 runs (11 atoms, 16 bands): from 3 s (40 irreducible k-points) to 4 s (192 irreducible k-points) on 4 vCPUs (AMD EPYC), summing to 11 s.", "Together these used 2.2 vCPU-hours."]}}